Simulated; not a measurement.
{"formula": "IrSbP", "space_group": "P2_1/c", "property": "point defect", "of": {"defect": "Sb vacancy"}, "method": {"name": "HSE06 supercell at one k-point, with the atoms held where r²SCAN left them after a search in PBEsol, and corrected for its size", "program": "VASP 6.6.1, with our DFT code for the band gap and the permittivities, and pydefect 0.10.1 for the correction"}, "notes": ["Charges from +3 to −3 were calculated, in a supercell of 72 atoms whose images lie 11.7 Å apart. There, at one mean-value k-point, away from Γ, VASP relaxed 25 defect structures with PBEsol, and then, with r²SCAN, the best at each charge that the defect held. A relaxation stops, often at its first step in the second functional, once it is predicted to gain under 4 meV more in the first or 8 meV in the second, and that gain is counted. One that runs out of steps may have up to 50 meV left. The size correction (after Kumagai and Oba) uses a static permittivity of 24 to 25 by axis.", "Each charge's spin was chosen at a k-point that splits degenerate levels, and in PBEsol unless another came close there, so a higher one may be the true one."], "caution": "Some of these results are doubtful; see the notes after them.", "values": {"host_band_gap_eV": 1.46, "stable_charges": null, "transition_levels": [{"charges": "+1/0", "above_valence_band_eV": null, "below_conduction_band_eV": null}, {"charges": "0/-1", "above_valence_band_eV": 0.71, "below_conduction_band_eV": 0.75}, {"charges": "-1/-2", "above_valence_band_eV": 0.98, "below_conduction_band_eV": 0.47}, {"charges": "-2/-3", "above_valence_band_eV": null, "below_conduction_band_eV": null}]}, "structure": {"cell": {"a": 6.246, "b": 6.19, "c": 6.265, "beta": 112.44}, "sites": [["Ir", "4e", 0.2058, 0.0168, 0.2018], ["Sb", "4e", 0.3434, 0.623, 0.1372], ["P", "4e", 0.1487, 0.136, 0.8254]], "relaxed_in": "r²SCAN", "starting_structure": "a calculated one from the Alexandria database"}, "ground_state": {"method": "r²SCAN", "program": "our DFT code", "energy_above_hull_meV_per_atom": 0, "magnetic_order": "none"}, "notes_on_the_results": {"notes": ["VASP then ran HSE06 on seven of the defect's structures and on the perfect cell, with the atoms held. Those are the states that were stable in r²SCAN or might become so, and the hybrid hasn't tested any other charge. The valence-band top is the perfect cell's highest level, moved by r²SCAN's step from its k-point to the true top, and the gap of 1.5 eV is HSE06's by our DFT code. These values leave out spin–orbit coupling, which narrows the ground state's gap by 0.05 eV.", "A carrier is widely spread in the hybrid. In so small a cell its exchange with itself and the size correction then make its level too deep, so that isn't settled.", "A charge of +2 isn't counted, since its last carriers are probably the band's own, which only so small a cell holds near the defect.", "As the Fermi level rises through the gap, the defect's charge seems to go from +2 to +1, then 0, then −1, then −2, then −3. (+2/+1) isn't settled, and came out 0.22 eV above the valence-band top and 1.24 eV below the conduction-band bottom. (+1/0) isn't settled, and came out 0.41 eV above the valence-band top and 1.05 eV below the conduction-band bottom. (0/−1) lies 0.71 eV above the valence-band top and 0.75 eV below the conduction-band bottom. (−1/−2) lies 0.98 eV above the valence-band top and 0.47 eV below the conduction-band bottom. (−2/−3) isn't settled, and came out 1.02 eV above the valence-band top and 0.44 eV below the conduction-band bottom.", "Counting from the valence-band top, the study from r²SCAN's energies, in the same gap, has (+1/0) at 0.24 eV; (0/−1) at 0.76 eV; (−1/−2) at 0.99 eV; (−2/−3) at 1.28 eV.", "At a charge of +1, with two unpaired electrons and 50% of the atoms' spin on two Ir, its nearest P (at first 2.56 Å away) moves about 0.3 Å outwards, and its 3 nearest Ir (at first 2.67 Å away) move about 0.1 Å outwards. At a charge of 0, with one unpaired electron and 56% of the atoms' spin on two Ir, its nearest P (at first 2.56 Å away) moves about 0.3 Å outwards, and its 3 nearest Ir (at first 2.67 Å away) move about 0.1 Å outwards. At a charge of +2, with one unpaired electron and 32% of the atoms' spin on one Ir, its nearest P (at first 2.56 Å away) moves about 0.3 Å outwards, and its 3 nearest Ir (at first 2.67 Å away) move about 0.1 Å outwards. At a charge of −1, with two unpaired electrons and 54% of the atoms' spin on two Ir and one P, its nearest P (at first 2.56 Å away) moves about 0.05 Å inwards, and its 3 nearest Ir (at first 2.67 Å away) move about 0.1 Å outwards. At a charge of −2, with one unpaired electron and 49% of the atoms' spin on two Ir and one P, its nearest P (at first 2.56 Å away) moves about 0.2 Å inwards, and its 3 nearest Ir (at first 2.67 Å away) move about 0.1 Å outwards.", "At a charge of +2 and +1 a carrier has a wide orbital, which in so small a cell gains up to 0.10 eV too much by exchange with itself, so it may be bound that much less.", "This method has missed carriers that trap themselves on low-spin Co in its oxides, so it may miss one on Ir here, and a level near a band edge may in truth be deeper. That near the valence-band top, and at so high a charge, (+2/+1) may not lie in the gap at all, given the error of the correction for the cell's size.", "In r²SCAN another spin lay about as low at a charge of +1, −1 and −3. The hybrid wasn't run with that spin, so such a charge may be more stable than it seems here.", "The remaining notes are on the crystal's structure and ground state.", "Without spin–orbit coupling, a narrow gap in r²SCAN of a compound of Sb, Te, Hg or Tl can be too wide as well as too narrow."], "on_the_method": {"known_error": "This sort of defect wasn't checked systematically, but donors' levels deeper than 0.1 eV were 0.3 eV from measured ones on average, and anion vacancies' 0.5 eV."}}, "run_times": {"this_property": ["Our DFT code, r²SCAN single point (12 atoms, 48 k-points): 11 s on 4 vCPUs (Intel Xeon).", "Our DFT code, HSE06 single point with band energies (12 atoms, 72 k-points, bands at 7 k-points): 3.3 min on 16 vCPUs (AMD EPYC).", "Our DFT code, r²SCAN single point with band energies (12 atoms, 96 k-points, bands at 4 k-points): 18 s on 4 vCPUs (AMD EPYC).", "Our DFT code, r²SCAN DFPT Γ-point phonons, permittivity and Born charges with their ground state (12 atoms, 5×5×5 k-mesh, further k-points of its own for the field's response): 1.9 min on 16 vCPUs (AMD EPYC).", "pydefect, finite-size charge corrections, 36 runs: 1 to 3 s each on 4 vCPUs, summing to 76 s.", "Its runs, timed or not, include those on the perfect crystal, and the semilocal search for the defect's structures."]}}